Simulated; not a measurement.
{"formula": "SrCa4Au2", "space_group": "P2_1/m", "property": "orbital make-up of the electronic states", "method": {"name": "r²SCAN, with Löwdin's projections of the states", "program": "our DFT code", "known_error": "In our tests on 61 crystals, our DFT code and VASP agreed within 0.05 eV on a centre and 1 point on a share nine times in ten, but another choice of orbitals often changes a share by 10 to 60% of itself, and typically moves a centre by 0.1 eV, or by 0.3 for an early metal's d and 0.7 for a metal's p."}, "notes": ["Our DFT code projects the states on free atoms' orbitals, made orthogonal by Löwdin's method, and our own script averages over energy, so counts and shares are approximate.", "A shell's centre is the mean energy of the middle 80% of its filled states, over all its element's atoms, and its marks are the means around their 10% and 90% points. Its count includes its share of the bonds, so a formally empty shell has one too.", "Energies are from the Fermi level, and states are counted down to −12 eV. A shell may have gaps between its marks, so its centre is a mean and needn't be a level. Weight in a distant band can pull a mark far out, and the centre too.", "Densities of states are of both spins, and are converged to about 5%, except beside narrow peaks and in dips. Those at the Fermi level are averaged over about 0.1 eV, so beside a steep edge they take in its tail.", "The rest of the states lies in shells that aren't named, such as most elements' outer s, or in no orbital, as between the atoms. Most metals' empty p shells aren't projected on, so their neighbours' counts and shares take in part of that weight.", "The empty d shells of Sr and Ca are projected on for the shares, and not for the counts.", "The d shells of Sr and Ca are wide enough to take in part of the neighbours' states, so their weight at the Fermi level can be too high.", "These states are calculated without spin–orbit coupling, which would split Au 5d."], "structure": {"cell": {"a": 8.197, "b": 6.761, "c": 8.941, "beta": 112.54}, "sites": [["Sr", "2e", 0.0048, 0.25, 0.3433], ["Ca", "2e", 0.3381, 0.25, 0.7688], ["Ca", "2e", 0.6182, 0.25, 0.4835], ["Ca", "4f", 0.243, 0.0003, 0.0772], ["Au", "2e", 0.5882, 0.25, 0.1283], ["Au", "2e", 0.98, 0.25, 0.784]], "relaxed_in": "r²SCAN", "starting_structure": "a calculated one from the Alexandria database"}, "values": {"filled_shells": {"Au 5d": {"electrons_per_atom": 9.9, "centre_eV": -4.81, "lower_mark_eV": -5.0, "upper_mark_eV": -4.6}}, "states_at_the_fermi_level_per_eV_per_atom": 0.83, "mean_states_per_eV_per_atom_in_ranges_from_the_fermi_level": {"−1.5 to 0 eV": 0.5, "−0.3 to 0 eV": 0.69, "0 to 0.3 eV": 0.94, "0 to 1.5 eV": 1.13}, "shares_at_the_fermi_level_percent": {"Ca 3d": 45, "Sr 4d": 15, "Au 5d": 2, "the rest": 39}, "states_at_the_fermi_level_per_eV_per_atom_of_its_element": {"Sr 4d": 0.85, "Ca 3d": 0.65, "Au 5d": 0.044}}, "ground_state": {"method": "r²SCAN", "program": "our DFT code", "energy_above_hull_meV_per_atom": 51, "magnetic_order": "none"}, "notes_on_the_results": {"notes": ["Within 1.5 eV of the Fermi level the density of states, per eV and atom and averaged over about 0.1 eV, is highest (1.45) at +1.15 eV. Within 1.5 eV of the Fermi level it is lowest (0.43) at −0.65 eV."]}, "run_times": {"this_property": ["Our DFT code, r²SCAN single point with density of states, 2 runs (14 atoms, 150 k-points, 720-point k-mesh for the density of states): 62 to 87 s each on 16 vCPUs (AMD EPYC).", "Of these, the runs added for the analysis of the shells (methods run: r²SCAN) used 23 vCPU-minutes.", "Of these, the runs added for the analysis of the Fermi level (methods run: r²SCAN) used 17 vCPU-minutes.", "A calculation may also rest on runs that weren't added for it."]}}